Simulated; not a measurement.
{"formula": "Ca2NF", "space_group": "Fd-3m", "property": "point defect", "of": {"defect": "Ca vacancy"}, "method": {"name": "HSE06 supercell at one k-point, with the atoms held where r²SCAN left them after a search in PBEsol, and corrected for its size", "program": "VASP 6.6.1, with our DFT code for the band gap and the permittivities, and pydefect 0.10.1 for the correction", "known_error": "This sort of defect wasn't checked systematically, but donors' levels deeper than 0.1 eV were 0.3 eV from measured ones on average, and anion vacancies' 0.5 eV; it binds localised holes less deeply than our study in r²SCAN, by up to 2 eV in the widest gaps."}, "notes": ["At a charge of 0 or above, the vacancy's holes can bond the anions around it in many ways. So further starting structures brought those anions together, or moved one towards the empty site. The most promising new structures, if any, were also relaxed in r²SCAN, and count where it finds them clearly lower. A still lower one isn't ruled out.", "Only the nearest neighbours are listed, so longer bonds may be left out.", "The remaining notes are on the crystal's structure and ground state.", "The gap in r²SCAN is typically 20 to 30% too narrow, by our tests."], "caution": "Some of these results are doubtful; see the notes after them.", "values": {"host_band_gap_eV": 3.0, "stable_charges": null, "transition_levels": [{"charges": "+4/+3", "above_valence_band_eV": 0.75, "below_conduction_band_eV": 2.25}, {"charges": "+3/+1", "above_valence_band_eV": null, "below_conduction_band_eV": null}, {"charges": "+1/-1", "above_valence_band_eV": 1.09, "below_conduction_band_eV": 1.9}, {"charges": "-1/-2", "above_valence_band_eV": 1.36, "below_conduction_band_eV": 1.64}]}, "structure": {"origin_choice": 2, "cell": {"a": 9.93}, "sites": [["Ca", "32e", 0.2396, 0.2396, 0.2396], ["N", "16c", 0, 0, 0], ["F", "16d", 0.5, 0.5, 0.5]], "relaxed_in": "r²SCAN", "starting_structure": "a calculated one from the Open Quantum Materials Database"}, "ground_state": {"method": "r²SCAN", "program": "our DFT code", "energy_above_hull_meV_per_atom": 0, "magnetic_order": "none"}, "notes_on_the_results": {"notes": ["Charges from +4 to −2 were calculated, in a supercell of 64 atoms whose images lie 9.9 Å apart. There, at one mean-value k-point, away from Γ, VASP relaxed 42 defect structures with PBEsol, and then, with r²SCAN, the best at each charge that the defect held. A relaxation stops, often at its first step in the second functional, once it is predicted to gain under 4 meV more in the first or 8 meV in the second, and that gain is counted. One that runs out of steps may have up to 50 meV left. The size correction (after Kumagai and Oba) uses a static permittivity of 17.0.", "VASP then ran HSE06 on seven of the defect's structures and on the perfect cell, with the atoms held. Those are the states that were stable in r²SCAN or might become so, and the hybrid hasn't tested any other charge. The valence-band top is the perfect cell's highest level, moved by r²SCAN's step from its k-point to the true top, and the gap of 3.0 eV is HSE06's by our DFT code.", "As the Fermi level rises through the gap, the defect's charge seems to go from +4 to +3, then +1, then −1, then −2. (+4/+3) lies 0.75 eV above the valence-band top and 2.25 eV below the conduction-band bottom. (+3/+1) isn't settled: at a charge of +2, a further electron may well be held like the one before it, but this method can't show by how much. Whatever that state's energy, the charges +3 and +1 cross 1.08 eV above the valence-band top and 1.91 eV below the conduction-band bottom. The charge of +1 may not be stable at all, since the state at a charge of +2 may lie lower. (+1/−1) lies 1.09 eV above the valence-band top and 1.90 eV below the conduction-band bottom. It takes more than one electron at once (negative U), and there the charge 0 lies 0.92 eV higher. (−1/−2) lies 1.36 eV above the valence-band top and 1.64 eV below the conduction-band bottom.", "Counting from the valence-band top, the study from r²SCAN's energies, in the same gap, has (+4/+3) at 0.70 eV; (+3/−1) unsettled at 0.92 eV; (−1/−2) at 1.55 eV. That study's energy at a charge of −1 isn't plain r²SCAN's, whose self-interaction tends to spread a carrier. The trapped hole's energy is taken from its orbital, as calculated in the same structure without that carrier. Not all of that study's levels are settled.", "At a charge of −2, its 3 nearest N (at first 2.38 Å away) move about 0.2 Å outwards, and its 3 nearest F (at first 2.59 Å away) move about 0.2 Å outwards. At a charge of −1, with one unpaired electron and 72% of the atoms' spin on one N, its 3 nearest N (at first 2.38 Å away) move about 0.15 Å outwards, and its 3 nearest F (at first 2.59 Å away) move about 0.2 Å outwards. At a charge of +1, with one unpaired electron and 76% of the atoms' spin on two N, one N atom nearby moves 2.7 Å, into the empty site, and then has 1 N at 1.28 Å. At a charge of +3, with one unpaired electron and 74% of the atoms' spin on five Ca and one N, one N atom nearby moves 2.4 Å, into the empty site, and then has 2 N at 1.34 Å. At a charge of +4, one N atom nearby moves 2.2 Å, into the empty site, and then has 2 N at 1.33 Å.", "At a charge of +3, HSE06 leaves a force of 0.8 eV/Å, net of any in the perfect cell, on an atom, so that state might gain up to some tenths of an eV by relaxing. With self-interaction taken out, the study in r²SCAN traps a hole 1.55 eV from the valence-band top, at a charge of −1. Methods can differ by half an eV or more on such a carrier, even on one structure.", "HSE06 often makes so wide a gap too narrow, by a few tenths of an eV or, in the widest, by over 2 eV, so levels may lie further from one edge or both than is given, and one just inside the true gap may be missed.", "Another form of this crystal is 4 meV per atom lower, so this one may be unstable to a distortion that this supercell can't hold."]}, "run_times": {"this_property": ["Our DFT code, r²SCAN single point (16 atoms, 4×4×4 k-mesh): 9 s on 4 vCPUs (AMD EPYC).", "Our DFT code, HSE06 single point (16 atoms, 4×4×4 k-mesh): 20 s on 16 vCPUs (AMD EPYC).", "Our DFT code, r²SCAN single point with band energies (16 atoms, 4×4×4 k-mesh, bands at 4 k-points): 9 s on 4 vCPUs (AMD EPYC).", "Our DFT code, r²SCAN DFPT Γ-point phonons, permittivity and Born charges with their ground state (16 atoms, 4×4×4 k-mesh, further k-points of its own for the field's response): 19 s on 16 vCPUs (AMD EPYC).", "pydefect, finite-size charge corrections, 56 runs: 1 to 4 s each on 4 vCPUs, summing to 2.1 min.", "Its runs, timed or not, include those on the perfect crystal, and the semilocal search for the defect's structures."]}}